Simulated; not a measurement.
{"formula": "ZnIn2TeSe3", "space_group": "P1", "property": "point defect", "of": {"defect": "Li on Zn's site"}, "method": {"name": "DD-RSH-CAM supercell at one k-point, with the atoms held where r²SCAN+rVV10 left them after a search in PBEsol, and corrected for its size", "program": "VASP 6.6.1, with our DFT code for the band gap and the permittivities, and pydefect 0.10.1 for the correction", "known_error": "Four deep acceptors' levels were 0.4 to 1.2 eV deeper than measured."}, "notes": ["Charges from +3 to −1 were calculated, in a supercell of 49 atoms whose images lie 11.0 Å apart. There, at one mean-value k-point, away from Γ, VASP relaxed 16 defect structures with PBEsol, and then, with r²SCAN+rVV10, the best at each charge that the defect held. A relaxation stops, often at its first step in the second functional, once it is predicted to gain under 4 meV more in the first or 8 meV in the second, and that gain is counted. One that runs out of steps may have up to 50 meV left. The size correction (after Kumagai and Oba) uses a static permittivity of 10.3 to 11.1 by axis.", "Only the nearest neighbours are listed, so longer bonds may be left out.", "The remaining notes are on the crystal's structure and ground state.", "The gap in r²SCAN+rVV10 is typically 20 to 30% too narrow, by our tests."], "values": {"host_band_gap_eV": 1.98, "stable_charges": [0, -1], "further_charges_may_be_stable": true, "transition_levels": [{"charges": "0/-1", "above_valence_band_eV": 0.23, "below_conduction_band_eV": 1.75}]}, "structure": {"cell": {"a": 5.817, "b": 5.836, "c": 7.105, "alpha": 113.3, "beta": 113.18, "gamma": 90.82}, "sites": [["Zn", "1a", 0, 0, 0], ["In", "1a", 0.2588, 0.7745, 0.5139], ["In", "1a", 0.4881, 0.5154, 0.0026], ["Te", "1a", 0.8619, 0.3536, 0.2822], ["Se", "1a", 0.0892, 0.1414, 0.7466], ["Se", "1a", 0.385, 0.9214, 0.26], ["Se", "1a", 0.6464, 0.6243, 0.7455]], "relaxed_in": "r²SCAN+rVV10", "starting_structure": "a calculated one from the Open Quantum Materials Database"}, "ground_state": {"method": "r²SCAN+rVV10", "program": "our DFT code", "energy_above_hull_meV_per_atom": 9, "magnetic_order": "none"}, "notes_on_the_results": {"notes": ["VASP then ran DD-RSH-CAM on three of the defect's structures and on the perfect cell, with the atoms held. Those are the states that were stable in r²SCAN or might become so, and the hybrid hasn't tested any other charge. The valence-band top is the perfect cell's highest level, moved by r²SCAN's step from its k-point to the true top, and the gap of 2.0 eV is DD-RSH-CAM's by our DFT code. These values leave out spin–orbit coupling, which narrows the ground state's gap by 0.10 eV. DD-RSH-CAM's share of exact exchange falls from 100% at short range to 14% at long range, which is the inverse of the crystal's electronic permittivity, and is half way between at 0.4 Å.", "As the Fermi level rises through the gap, the defect's charge goes from 0 to −1. (0/−1) lies 0.23 eV above the valence-band top and 1.75 eV below the conduction-band bottom. No positive state was found to be stable in the gap (but no starting structure put a second hole into the first one's distortion).", "Counting from the valence-band top, the study from r²SCAN+rVV10's energies, in HSE06's gap of 1.7 eV, has (0/−1) at 0.20 eV. That puts (0/−1) 1.46 eV below HSE06's conduction-band bottom. That study's energy at a charge of 0 isn't plain r²SCAN's, whose self-interaction tends to spread a carrier. The trapped hole's energy is taken from its orbital, as calculated in the same structure without that carrier.", "At a charge of −1, it has 3 Se at 2.53 Å and 1 Te at 2.74 Å, where Zn had 3 Se at 2.47 Å and 1 Te at 2.64 Å. At a charge of 0, with one unpaired electron and 70% of the atoms' spin on one Te, it has 3 Se at 2.46 to 2.49 Å and 1 Te at 2.98 Å, where Zn had 3 Se at 2.47 Å and 1 Te at 2.64 Å, and lies 0.4 Å off the site."]}, "run_times": {"this_property": ["Our DFT code, r²SCAN DFPT permittivity and Born charges with their ground state (7 atoms, 150 k-points, 648-point k-mesh for the density and further k-points of its own for the field's response): 4.0 min on 16 vCPUs (AMD EPYC).", "Our DFT code, RPA@r²SCAN dielectric matrix at one q-point with its ground state (7 atoms, 4 k-points, 832 empty bands, 150 eV screening cutoff): 47 s on 16 vCPUs (Intel Xeon).", "Our DFT code, DD-RSH-CAM single point (7 atoms, 100 k-points): 7.0 min on 16 vCPUs (Intel Xeon).", "Our DFT code, DD-RSH-CAM's screened stand-in single point with band energies (7 atoms, 100 k-points, bands at 2 k-points): 6.7 min on 16 vCPUs (Intel Xeon).", "Our DFT code, r²SCAN single point (7 atoms, 4×4×4 k-mesh): 17 s on 4 vCPUs (AMD EPYC).", "Our DFT code, r²SCAN single point (7 atoms, 240 k-points): 18 s on 16 vCPUs (AMD EPYC).", "Our DFT code, r²SCAN single point with band energies (7 atoms, 4×4×4 k-mesh, bands at 196 k-points): 18 s on 16 vCPUs (AMD EPYC).", "Our DFT code, r²SCAN single point with band energies (7 atoms, 4×4×4 k-mesh, bands at 7 k-points): 17 s on 4 vCPUs (AMD EPYC).", "Our DFT code, HSE06 single point with band energies (7 atoms, 100 k-points, bands at 2 k-points): 4.0 min on 16 vCPUs (AMD EPYC).", "Our DFT code, r²SCAN single point with band energies (7 atoms, 100 k-points, bands at 4 k-points): 18 s on 4 vCPUs (AMD EPYC).", "Our DFT code, r²SCAN DFPT Γ-point phonons, permittivity and Born charges with their ground state (7 atoms, 150 k-points, 648-point k-mesh for the density and further k-points of its own for the field's response): 4.7 min on 16 vCPUs (AMD EPYC).", "pydefect, finite-size charge corrections, 24 runs: 2 to 4 s each on 4 vCPUs, summing to 54 s.", "Its runs, timed or not, include those on the perfect crystal, and the semilocal search for the defect's structures."]}}